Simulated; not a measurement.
{"formula": "CuInO2", "space_group": "P6_3/mmc", "property": "band gap under pressure", "method": {"name": "r²SCAN, from cells of slightly less and more volume with the shape and atoms relaxed, at 0 K", "program": "dft", "known_error": "In our tests of r²SCAN on nine mostly stiff crystals without moments, the gap's dE/d ln V was on average 1.0 eV from the measured one and its dE/dP 7 meV per GPa, though a soft crystal's error per GPa can be many times that."}, "notes": ["The remaining notes are on the crystal's structure and ground state.", "r²SCAN binds monovalent Cu in oxides too weakly against divalent Cu and the metal, by about 0.1 eV for each Cu atom in our test against measurement. So it makes Cu₂O unstable against CuO and Cu, though the real one is stable.", "r²SCAN puts Cu's and Ag's filled d levels too high, so such a compound's gap is typically 0.8 to 1.5 eV too narrow, and can close."], "structure": {"cell": {"a": 3.307, "c": 11.545}, "sites": [["Cu", "2c", "1/3", "2/3", 0.25], ["In", "2a", 0, 0, 0], ["O", "4f", "1/3", "2/3", 0.0916]], "relaxed_in": "r²SCAN", "starting_structure": "a calculated one from the Open Quantum Materials Database"}, "values": {"gap_slope_with_pressure_meV_per_GPa": 26.3, "gap_slope_with_log_volume_eV": -3.5, "least_direct_gap_slope_with_log_volume_eV": -4.02, "hydrostatic_bulk_modulus_GPa": 133}, "ground_state": {"method": "r²SCAN", "program": "dft", "energy_above_hull_meV_per_atom": 21, "band_gap_eV": 0.67, "magnetic_order": "none"}, "notes_on_the_results": {"notes": ["With 2% less and more volume (steps of 0.02 in ln V), and the shape and atoms relaxed, the pressure changes by +2.77 and −2.55 GPa, which is a bulk modulus of 133 GPa. Each 1% of volume changes a by 0.45% and c by 0.10%.", "The r²SCAN gap changes by +70 meV when squeezed and by −70 meV when stretched, so dE/d ln V is −3.50 eV and dE/dP is 26.3 meV per GPa.", "The least direct gap changes by +80 meV when squeezed and by −81 meV when stretched, so its dE/d ln V is −4.02 eV and its dE/dP is 30.2 meV per GPa."]}, "run_times": {"this_property": ["r²SCAN relaxation in a fixed cell, 5 runs (8 atoms, 484 k-points): from 10 s (2 steps) to 15 s (3 steps) on 4 vCPUs (AMD EPYC), summing to 60 s.", "r²SCAN single point with band energies, 3 runs (8 atoms, bands at 46 k-points): from 8 s to 10 s (both of those: 300 k-points) on 4 vCPUs (AMD EPYC), summing to 27 s.", "Together these used 5.8 vCPU-minutes."]}}